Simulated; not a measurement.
{"formula": "ZrTiW", "space_group": "Imma", "property": "plasma frequency and Fermi velocity", "method": {"name": "r²SCAN", "program": "The DFT code and BoltzTraP2 26.3.1", "known_error": "In our tests on 28 metals, its plasma frequencies missed the measured ones by 13% in the median and were mostly too high, most of all in the magnets Fe and FeSn, at 1.7 and 2.6 times the measured."}, "notes": ["BoltzTraP2 interpolated the bands from 1926 irreducible k-points. The sums over the Fermi surface are at 300 K, without spin–orbit coupling. The plasma frequency is Drude's, unscreened. All electrons are taken to have one mean free path λ, which isn't calculated. Correlations that make electrons heavier are left out."], "structure": {"cell": {"a": 5.21, "b": 5.672, "c": 7.555}, "sites": [["Zr", "4e", 0, 0.25, 0.6233], ["Ti", "4a", 0, 0, 0], ["W", "4c", 0.25, 0.25, 0.25]], "relaxed_in": "r²SCAN", "starting_structure": "a calculated one from the Alexandria database"}, "values": {"plasma_frequency_eV": 3.4, "rms_fermi_velocity_1e5_m_per_s": 2.58, "resistivity_times_mean_free_path_1e-16_ohm_m2": 11.8, "lowest_plasma_frequency_eV": 2.99, "highest_plasma_frequency_eV": 3.94, "resistivity_times_mean_free_path_along_best_axis_1e-16_ohm_m2": 9.18, "resistivity_times_mean_free_path_along_worst_axis_1e-16_ohm_m2": 15.0}, "ground_state": {"method": "r²SCAN", "program": "dft", "energy_above_hull_meV_per_atom": 87, "magnetic_order": "none"}, "notes_on_the_results": {"notes": ["The plasma frequency is 3.94 eV along a, 3.21 along c and 2.99 along b, with a root mean square of 3.40. On their own k-mesh, these sums have 1.23 states per eV and atom at the Fermi level.", "The resistivity times λ is 9.18 × 10⁻¹⁶ Ω m² along a, 12.9 along c and 15.0 along b, with a harmonic mean of 11.8."]}, "run_times": {"this_property": ["r²SCAN single point with band energies, 2 runs (6 atoms, 400 k-points): 14 s (bands at 115 k-points) and 21 s (bands at 268 k-points) on 4 vCPUs (AMD EPYC).", "r²SCAN single point with band energies, 5 runs (6 atoms, 400 k-points): from 10 s (bands at 320 k-points) to 32 s (bands at 1,926 k-points) on 16 vCPUs (AMD EPYC), summing to 75 s.", "BoltzTraP2, band interpolation and Boltzmann transport, 4 runs (6 atoms): from 4 s (6 bands, 115 irreducible k-points) to 18 s (7 bands, 1,926 irreducible k-points) on 4 vCPUs (Intel Xeon), summing to 35 s.", "Together these used 25 vCPU-minutes."]}}